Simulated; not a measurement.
{"fragment": "Al(CH3)2Cl", "formula": "AlC2H6Cl", "covered_by": "Al*, 16 in the cell, or 15.8 a nm²", "face": "RhAl(110)", "about": "Part of a network of reactions for the thermal atomic layer deposition of RhAl on itself. The slab was cut from the crystal at rev-vdW-DF2's lattice (a = 2.990 Å), and is 6.4 Å thick, with its lowest 50% of atoms held and Al and Rh outermost. In rev-vdW-DF2 it had the lowest surface energy of 8 endings of 5 low-index faces that aren't polar, each in its smallest cell, at chemical potentials midway between those of the film's equilibria with its two neighbouring solids. In rev-vdW-DF2's tests of this slab with Cl, CO and an adatom, a finer k-mesh than the energies' moved an energy of adsorption by up to 0.04 eV (2.3%), a wider cell (where the site was the same) by 0.009 eV (0.5%), and more held layers by 0.06 eV (3.7%), where the percentages are of those energies' mean size.", "method": "Plane-wave PAW DFT in our DFT code. rev-vdW-DF2 made the structures and vibrations, from starts that learned potentials proposed, and r²SCAN+rVV10, optB88-vdW and RPBE are single points on those structures. optB88-vdW is close kin to rev-vdW-DF2, so their agreement shows little. RPBE has no dispersion, so it binds large fragments too weakly, to the slab and to each other. A star marks what is adsorbed. Energies are electronic, with no zero-point energy unless they say so. PET-MAD ran with D3 dispersion. The slab is Al32Rh32, with its lowest 32 atoms held, in a cell of 1.01 nm² by 27.5 Å, with a dipole correction. Its k-mesh is 2×2 shifted for structures and 3×3 for energies, which are extrapolated from a Gaussian smearing of 0.2 eV. Each energy had a search for lower electronic states. rev-vdW-DF2's also tested for a magnet, and the other methods have spin only where it found one. In a bond or a structure the slab's atoms are marked (s) and the layer's (l), and z is from the slab's highest atom under the layer alone. Atoms count as bonded within 1.22 times the sum of their covalent radii plus 0.1 Å, and hollows of different stacking aren't told apart. Wavenumbers are with the slab held still, so by the reduced mass the stretch of a bond to one of its atoms is too low, by up to about half where that atom is much the lighter. The layer is held still too, so the stretch of a heavy atom's bond to one of its light atoms can be several times too low. The layer serves as the surface. Its atoms stay near their places in the lowest arrangement found in which all touch the slab, and none of the slab's moves by over about 1.8 Å. Each energy is taken against that layer alone. Whatever the equation names is added to the whole layer. Whether such a layer would form, or last at a process's temperature, isn't tested here.", "the_layer_alone_in_rev-vdW-DF2": {"copies_by_their_bonds": {"Al to 1 Al and 1 Rh": 4, "Al to 1 Al and 2 Rh": 4, "Al to 2 Al and 1 Rh": 4, "Al to 2 Al": 2, "Al to 2 Al and 2 Rh": 2}, "contacts_of_bonding_length_between_copies": {"Al–Al": 48}}, "known_errors": ["Against 9 binding energies of H, O and small molecules on Ru, Rh and Ir, derived from measurements, the mean absolute error was 0.33 eV (29% of the mean size) in rev-vdW-DF2, 0.49 (43%) in r²SCAN+rVV10, 0.33 (29%) in optB88-vdW and 0.29 (25%) in RPBE. In rev-vdW-DF2, all of them were too strong. RPBE's error is mostly that of NH₃ and two alkanes, which it binds too weakly or not at all. In rev-vdW-DF2, 7 differences between them of over 0.2 eV (0.61 on average) were 25% off, and 100% had the right sign. So rev-vdW-DF2 missed our pass mark (0.2 eV and 25%, with differences under 50% off and 85% right in sign). Trends between faces are barely tested. No measured case had a halogen, a precursor or a large ligand, or was on Mo or a compound.", "In all 26 whole reactions that were checked against tabulated enthalpies (of metal halides, carbonyls and RuO₄), all four methods put the way from the gaseous precursor to the film too far uphill, by a mean 1.6 to 1.9 eV a molecule (47% to 57% of the mean size). Their spread doesn't show this error, and how it's shared among the steps is unknown.", "That check is of clean faces. Among spectators only two values were checked, water's binding among O on Ru and CO's barrier to burning among O on Rh (with 0.44 of a layer, against the measured 0.5), and the mean absolute error was 0.18 eV (20% of the mean size) in rev-vdW-DF2, 0.33 (37%) in r²SCAN+rVV10, 0.18 (21%) in optB88-vdW and 0.27 (30%) in RPBE. These are too few for a pass.", "A lower arrangement may exist. A fragment that is no step's reactant has seldom had such a start.", "Of 161 random states and tops on covered faces, a search twice as long from another seed found one lower by over 0.1 eV for 29 (18%), by 1.12 eV at most, and only a higher one for 25. It found one for 1 of the 2 that had none.", "In 14 random cases with no spin in the narrower cells, VASP's r²SCAN+rVV10 gave the saddles' heights over their two ends within 0.008 eV of this program's on average (1.0% of their mean size), and 0.04 eV at worst."], "search": "The learned potential PET-MAD relaxed 112 starts, and then 64 changes to the lowest. The starts brought the free molecule down onto the layer, and as that could bond its centre to the surface, 48 more were docked. Another learned potential relaxed the lowest again, with more starts. DFT relaxed 5 of the proposed structures.", "reaction": "Al(CH3)2Cl(g) → Al(CH3)2Cl*", "its_energy_eV": {"covered": {"rev-vdW-DF2": -1.32, "r²SCAN+rVV10": -1.31, "optB88-vdW": -1.41, "RPBE": -0.48, "range": "0.93 eV, 82% of their mean size (0.10 eV without RPBE)", "signs": "agree"}, "clean": {"rev-vdW-DF2": -1.62, "r²SCAN+rVV10": -1.86, "optB88-vdW": -1.57, "RPBE": -0.56}}, "rise_from_the_clean_face_eV": {"rev-vdW-DF2": 0.3, "r²SCAN+rVV10": 0.55, "optB88-vdW": 0.16, "RPBE": 0.07, "range": "0.48 eV, 178% of their mean size (0.39 eV without RPBE)", "signs": "agree"}, "in_rev-vdW-DF2": {"bonded": "Al to 1 Al; Cl to 1 Al", "bonded_on_the_clean_face": "Al to 2 Al and 2 Rh; C to 1 Rh; Cl to 1 Al", "bonds_to_the_slab_Å": {"Al1–Al(l)": [2.78], "Cl10–Al(l)": [2.3]}, "own_bonds_Å": {"Al1–C2": 1.98, "Al1–C6": 1.97, "Al1–Cl10": 2.42}, "bader_charge_e": -0.37, "bader_charges_e": {"Al1": 1.99, "C2": -0.71, "C6": -0.71, "Cl10": -0.87}, "work_function_eV": {"the_layer_alone": 4.21, "with_it": 4.51}, "structure_Å": "Al1 0.00 0.00 4.74; C2 -1.81 -0.08 5.52; H3 -1.70 -0.17 6.62; H4 -2.41 -0.94 5.18; H5 -2.41 0.83 5.33; C6 1.36 1.15 5.60; H7 2.38 0.98 5.23; H8 1.36 0.94 6.68; H9 1.13 2.22 5.46; Cl10 0.87 -2.19 5.28; Al(l) 0.15 -0.13 1.97; Al(l) 1.03 -2.48 3.00"}, "run_times": ["a search for a fragment's layers with the learned potential PET-MAD (84 atoms): 952 s on 16 vCPUs (AMD EPYC).", "anneals by molecular dynamics, and relaxations with a learned potential, and not DFT (80 atoms): 127 s on one shared H100.", "relaxations with a learned potential, and not DFT, 2 runs (80 to 90 atoms): 1 to 22 s each on one shared H100.", "rev-vdW-DF2 relaxation of a slab in our DFT code, 8 runs (80 to 90 atoms): 39 to 308 s each on 16 vCPUs (AMD EPYC, Intel Xeon).", "rev-vdW-DF2 single point on a slab in our DFT code, with a search for lower electronic states, 5 runs (80 to 90 atoms): 32 to 796 s each on 16 vCPUs (AMD EPYC, Intel Xeon).", "a search for a fragment's poses with the learned potential PET-MAD (90 atoms): 643 s on 16 vCPUs (AMD EPYC).", "r²SCAN+rVV10 single point on a slab in our DFT code, with a search for lower electronic states, 2 runs (80 to 90 atoms): 123 to 458 s each on 16 vCPUs (AMD EPYC, Intel Xeon).", "optB88-vdW single point on a slab in our DFT code, with a search for lower electronic states, 2 runs (80 to 90 atoms): 44 s each on 16 vCPUs (AMD EPYC).", "RPBE single point on a slab in our DFT code, with a search for lower electronic states, 2 runs (80 to 90 atoms): 55 to 137 s each on 16 vCPUs (Intel Xeon).", "rev-vdW-DF2 force constants of an adsorbate by finite differences in our DFT code, 2 runs (90 atoms): 361 to 391 s each on 16 vCPUs (AMD EPYC)."]}